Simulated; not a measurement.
{"formula": "Sc5ON4", "space_group": "Immm", "property": "orbital make-up of the electronic states", "method": {"name": "r²SCAN, with Löwdin's projections of the states", "program": "our DFT code", "known_error": "In our tests on 61 crystals, our DFT code and VASP agreed within 0.05 eV on a centre and 1 point on a share nine times in ten, but another choice of orbitals often changes a share by 10 to 60% of itself, and typically moves a centre by 0.1 eV, or by 0.3 for an early metal's d and 0.7 for a metal's p."}, "notes": ["Our DFT code projects the states on free atoms' orbitals, made orthogonal by Löwdin's method, and our own script averages over energy, so counts and shares are approximate.", "A shell's centre is the mean energy of the middle 80% of its filled states, over all its element's atoms, and its marks are the means around their 10% and 90% points. Its count includes its share of the bonds, so a formally empty shell has one too.", "What a shell has below the lowest energy that is counted, as in the 2s bands of N, O and F, is left out, so its count can be short.", "Energies are from the Fermi level, and states are counted down to −12 eV. A shell may have gaps between its marks, so its centre is a mean and needn't be a level. Weight in a distant band can pull a mark far out, and the centre too.", "Densities of states are of both spins, and are converged to about 5%, except beside narrow peaks and in dips. Those at the Fermi level are averaged over about 0.1 eV, so beside a steep edge they take in its tail.", "The rest of the states lies in shells that aren't named, such as most elements' outer s, or in no orbital, as between the atoms. Most metals' empty p shells aren't projected on, so their neighbours' counts and shares take in part of that weight.", "The d shell of Sc is wide enough to take in part of the neighbours' states, so its weight in the filled states and at the Fermi level can be too high."], "values": {"filled_shells": {"Sc 3d": {"electrons_per_atom": 1.5, "centre_eV": -4.13, "lower_mark_eV": -6.3, "upper_mark_eV": -1.4}, "O 2p": {"electrons_per_atom": 5.0, "centre_eV": -6.43, "lower_mark_eV": -7.1, "upper_mark_eV": -4.9}, "N 2p": {"electrons_per_atom": 4.3, "centre_eV": -4.11, "lower_mark_eV": -5.4, "upper_mark_eV": -3.0}}, "states_at_the_fermi_level_per_eV_per_atom": 0.14, "mean_states_per_eV_per_atom_in_ranges_from_the_fermi_level": {"−1.5 to 0 eV": 0.067, "−0.3 to 0 eV": 0.13, "0 to 0.3 eV": 0.17, "0 to 1.5 eV": 0.27}, "shares_at_the_fermi_level_percent": {"Sc 3d": 87, "N 2p": 10, "O 2p": 2, "the rest": 2}, "states_at_the_fermi_level_per_eV_per_atom_of_its_element": {"Sc 3d": 0.25, "O 2p": 0.023, "N 2p": 0.034}}, "structure": {"cell": {"a": 3.17, "b": 4.479, "c": 15.878}, "sites": [["Sc", "2a", 0, 0, 0], ["Sc", "4i", 0, 0, 0.1998], ["Sc", "4i", 0, 0, 0.3954], ["O", "2d", 0.5, 0, 0.5], ["N", "4j", 0.5, 0, 0.098], ["N", "4j", 0.5, 0, 0.3019]], "relaxed_in": "r²SCAN", "starting_structure": "a calculated one from the Alexandria database"}, "ground_state": {"method": "r²SCAN", "program": "our DFT code", "energy_above_hull_meV_per_atom": 4, "magnetic_order": "none"}, "notes_on_the_results": {"notes": ["Within 1.5 eV of the Fermi level the density of states, per eV and atom and averaged over about 0.1 eV, is highest (0.44) at the upper end of that range. Unaveraged, it is under 0.002, as in a gap or a very light band, from about −2.03 to −1.28 eV."]}, "run_times": {"this_property": ["Our DFT code, r²SCAN single point with density of states (10 atoms, 11×11×11 k-mesh, 21×21×21 k-mesh for the density of states): 45 s on 16 vCPUs (AMD EPYC)."]}}